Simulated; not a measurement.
{"material": "amorphous Y₂O₃", "defect": "N in place of O", "method": "These results are calculated by density functional theory, in the hybrid HSE06 unless a key names another functional. The film is modelled by 6 periodic cells, with no surface, which were chosen from 12 for a low energy and a wide gap. First the learned potential PET-MAD-S 1.6 quenched them from the melt at about 600 K/ps, with springs to keep hot anions from pairing. r²SCAN then aged each by keeping whichever of over 100 local disturbances lowered it, and r²SCAN+rVV10 relaxed it to zero stress. Plain r²SCAN then relaxed its atoms once more. Each site is a random O atom of a cell. The film only relaxes about the defect, and isn't melted or annealed with it, so an impurity that was there during growth may be bonded otherwise. Our plane-wave PAW DFT code relaxed each charge at fixed volume and spin, first in r²SCAN (500 eV) from distorted starts and from the neighbouring charges' structures, and then in HSE06 (450 eV) from the best of those, at the k-point (¼, ¼, ¼), with Γ too for the band edges. Spin–orbit coupling and zero-point motion are left out. Charged cells have Kumagai and Oba's correction, and vertical levels that of Gake et al., both in our own code, with the film's dielectric constants from perturbation theory in r²SCAN, at Γ in one to three of its cells.", "known_error": "In our tests, mostly on vacancies, H and main-group guests in oxides and nitrides, a site's thermodynamic level in HSE06 moved by 0.05 eV in VASP at the same structures (root mean square), by 0.2 in a cell four times as large, and by 0.2 with 60% more starts, which moved a mean of six sites by 0.1. Most hardly moved, and a few by 1 eV or more. Those starts moved HSE06's vertical levels by 0.4 eV, and formation energies in both HSE06 and r²SCAN by 0.2, apart from two sites in Si₃N₄. Where we compared them, HSE06's gaps of such cells lay from about 1.5 eV under measured ones (SiO₂ and AlN) to about 1 over (Nb₂O₅), so whether a level near an edge is in a real film's gap isn't settled.", "check_against_measurements": "In HSE06, eleven vertical levels in amorphous oxides were 0.9 eV from measured absorption, photoemission and detrapping energies (root mean square), which misses our bar of 0.6, though an absorption also has the attraction that these leave out. The error in a change was 1.2 eV, against 2.1 for predicting none. HSE06's thermodynamic levels in two silicate glasses failed against redox potentials in melts: under 80% of pairs were in order, and changes were worse than predicting none. A melt compensates each charge and these cells don't, and the errors follow the defect's charge, by about 1 eV for each unit.", "definitions": "A level is the Fermi level at which two relaxed charges are equal in energy, whatever barrier lies between them. A vertical level keeps the atoms of its first charge, and has no attraction between electron and hole. Each method's edges are its own highest filled and lowest empty levels of the same cell with nothing added. They can be tail states, and they and the film's own traps can lie on the miscoordinated atoms that a fast quench leaves. U is the level at which a charge gains an electron less that at which it loses one. It is given only at sites where every carrier is on or beside the defect, so its mean needn't be the difference of the mean levels. A carrier counts as spread if under about half of it lies in a sphere of 15 atoms' volume. So small a cell can't hold a shallow, hydrogen-like state. A state with no unpaired electron is spin-restricted. Each method has its own state of each charge, which is the lowest that it found, except that one with a spread carrier has to be 0.7 eV lower to count, and one with a carrier trapped elsewhere 0.5 eV. Charges that weren't tried can be lower, as the film itself can trap further carriers. A bond is any contact within 0.45 Å of the covalent radii's sum that no third atom bridges at over 80°. Formation energies have the Fermi level at the method's own valence edge, and exchange atoms with N₂ molecules and O₂ molecules. They leave out what the glass itself gained, where undoing the defect shows a gain. An atom's spin or share is that in its Voronoi cell.", "charges_tried": ["+1", "0", "−1"], "site": "3 of 6", "place_angstrom": [4.68, 5.31, 4.42], "bonds_of_the_O_that_was_there_in_r2scan": "Y at 2.09, Y at 2.16, Y at 2.19 Å", "the_host_cells_atoms_by_number_of_bonds_in_r2scan": {"O": {"3": 8, "4": 50, "5": 5}, "Y": {"5": 8, "6": 29, "7": 5}}, "structure_before_relaxing_made_from_the_r2scan_host": {"lattice_angstrom": [[11.461, 0.265, 0.094], [0.265, 11.883, 0.125], [0.094, 0.125, 11.383]], "positions_angstrom": {"O1": [6.71, 1.31, 3.44], "O2": [4.58, 6.41, 10.09], "O3": [4.72, 5.18, 1.33], "O4": [3.62, 2.58, 8.12], "O5": [1.41, 2.02, 0.9], "O6": [9.84, 6.15, 3.15], "O7": [6.94, 0.76, 10.71], "O8": [3.59, 11.79, 5.67], "O9": [6.37, 10.37, 5.08], "O10": [2.15, 11.18, 8.25], "O11": [0.48, 10.54, 5.51], "O12": [2.15, 4.86, 11.24], "O13": [4.15, 1.92, 2.2], "O14": [1.6, 4.61, 2.91], "O15": [4.21, 11.12, 2.87], "O16": [2.88, 2.6, 5.21], "O17": [5.67, 2.54, 5.7], "O18": [8.7, 9.06, 3.64], "O19": [7.42, 6.36, 9.62], "O20": [11.04, 9.71, 8.73], "O21": [11.28, 8.02, 6.42], "O22": [7.31, 3.06, 0.83], "O23": [10.63, 5.05, 0.71], "O24": [3.86, 7.91, 2.62], "O25": [1.41, 9.98, 10.68], "O26": [9.98, 2.4, 0.68], "O27": [8.78, 3.75, 6.61], "O28": [8.49, 0.6, 5.7], "O29": [8.32, 6.71, 6.5], "O30": [1.1, 4.23, 8.65], "O31": [-0.27, 1.74, 9.38], "O32": [0.36, 8.18, 3.08], "O33": [2.91, 9.12, 5.62], "O34": [1.42, 7.47, 0.61], "O35": [7.16, 11.08, 1.8], "O36": [1.02, 0.93, 3.74], "O37": [6.87, 3.22, 9.31], "O38": [7.2, 8.75, 0.53], "O39": [5.21, 5.1, 7.82], "O40": [10.17, 2.69, 3.69], "O41": [10.24, 11.42, 3.48], "O42": [10.7, 6.84, 9.01], "O43": [4.76, 9.11, 8.6], "O44": [5.89, 11.78, 7.91], "O45": [9.0, 0.25, 9.08], "O46": [8.81, 9.64, 6.3], "O47": [10.35, 11.24, 0.39], "O48": [10.15, 7.96, 0.41], "O49": [6.57, 7.58, 3.22], "O50": [7.8, 4.4, 3.88], "O51": [0.31, 1.78, 6.39], "O52": [4.58, 9.03, 11.45], "O53": [4.51, 3.21, 10.85], "O54": [9.44, 4.22, 9.52], "O55": [1.48, 11.01, 1.97], "O56": [2.05, 7.65, 8.48], "O57": [11.37, 4.82, 5.98], "O58": [4.24, 12.1, 10.81], "O59": [2.87, 5.96, 6.44], "O60": [7.75, 5.72, 1.06], "O61": [5.25, 7.91, 6.1], "O62": [7.92, 9.5, 9.15], "Y63": [11.04, 1.03, 2.0], "Y64": [9.46, 8.31, 7.87], "Y65": [5.46, 9.4, 2.04], "Y66": [8.03, 11.24, 3.84], "Y67": [7.23, 8.31, 5.23], "Y68": [8.01, 11.31, 7.62], "Y69": [7.66, 2.53, 5.04], "Y70": [4.81, 10.2, 6.58], "Y71": [10.77, 3.45, 7.81], "Y72": [10.59, 9.27, 4.7], "Y73": [9.08, 3.98, 2.0], "Y74": [9.42, 5.37, 5.15], "Y75": [1.3, 9.39, 7.14], "Y76": [3.5, 6.97, 0.63], "Y77": [10.61, 0.78, 5.13], "Y78": [6.14, 5.49, 2.93], "Y79": [0.55, 7.94, 10.06], "Y80": [7.42, 4.87, 7.98], "Y81": [0.34, 3.37, 10.84], "Y82": [11.73, 9.68, 1.36], "Y83": [3.05, 3.69, 1.46], "Y84": [4.22, 4.07, 6.13], "Y85": [2.85, 0.4, 1.17], "Y86": [11.43, 11.69, 9.73], "Y87": [4.18, 7.09, 7.9], "Y88": [8.35, 10.78, 11.15], "Y89": [3.31, 4.37, 9.44], "Y90": [0.86, 6.01, 7.26], "Y91": [8.53, 7.68, 1.98], "Y92": [6.23, 4.71, 11.03], "Y93": [2.33, 1.22, 7.0], "Y94": [0.31, 6.13, 2.0], "Y95": [6.3, 8.26, 10.08], "Y96": [3.45, 10.3, 9.93], "Y97": [6.14, 1.29, 1.32], "Y98": [5.28, 1.55, 9.31], "Y99": [0.92, 3.1, 4.39], "Y100": [3.65, 7.23, 4.65], "Y101": [4.55, 1.22, 4.29], "Y102": [9.39, 6.13, 10.63], "Y103": [8.68, 2.21, 10.31], "Y104": [2.3, 10.75, 4.1], "N105": [4.68, 5.31, 4.42]}}, "gap_in_hse06_ev": 5.29, "gap_in_r2scan_ev": 4.3, "levels": [{"charges": "+1/0", "above_valence_edge_in_hse06_ev": 3.04, "below_conduction_edge_in_hse06_ev": 2.25, "above_valence_edge_in_r2scan_ev": 1.96}, {"charges": "0/−1", "above_valence_edge_in_hse06_ev": 2.59, "below_conduction_edge_in_hse06_ev": 2.7, "above_valence_edge_in_r2scan_ev": 1.82}, {"charges": "+1/−1", "above_valence_edge_in_hse06_ev": 2.82, "below_conduction_edge_in_hse06_ev": 2.47, "above_valence_edge_in_r2scan_ev": 1.89}], "vertical_levels": [{"from_charge": "0", "to_charge": "+1", "above_valence_edge_in_hse06_ev": 0.66, "below_conduction_edge_in_hse06_ev": 4.63}, {"from_charge": "0", "to_charge": "−1", "above_valence_edge_in_hse06_ev": 4.05, "below_conduction_edge_in_hse06_ev": 1.25}, {"from_charge": "−1", "to_charge": "0", "above_valence_edge_in_hse06_ev": 1.23, "below_conduction_edge_in_hse06_ev": 4.06}], "u_by_charge_in_hse06_ev": {"0": -0.45}, "gained_by_the_glass_itself_in_hse06_ev": 0.05, "gained_by_the_glass_itself_in_r2scan_ev": 0.27, "states_in_hse06": [{"charge": "+1", "unpaired_electrons": 0, "carriers": "on or beside the defect", "lowest_of_the_charges_tried_at_fermi_levels": "below 2.82 eV", "formation_energy_in_hse06_ev": 2.27, "formation_energy_in_r2scan_ev": 3.29, "correction_included_in_hse06_ev": 0.06, "bonds_of_the_added_N": "O at 1.51, Y at 2.29, Y at 2.29, Y at 2.32, Y at 2.47 Å", "new_bonds_between_anions": ["O17–N105 at 1.51 Å"], "other_minima": [{"uncorrected_energy_over_this_in_hse06_ev": 0.52, "unpaired_electrons": 0}], "unpaired_electrons_tried_in_either_method": [0, 2], "starts": {"HSE06": 2, "r²SCAN": 18}, "largest_force_ev_per_angstrom": 0.009, "relaxed_positions_of_atoms_that_moved_over_0.15_angstrom": {"O1": [6.54, 1.27, 3.62], "O2": [5.11, 6.17, 10.57], "O3": [4.8, 4.89, 1.82], "O4": [3.76, 2.51, 8.35], "O6": [10.01, 6.27, 2.92], "O8": [3.65, 11.84, 5.51], "O9": [6.49, 10.23, 5.37], "O10": [2.71, 10.96, 8.02], "O11": [0.65, 10.25, 5.21], "O12": [2.45, 4.92, 11.58], "O13": [3.98, 1.55, 2.32], "O14": [1.56, 4.52, 3.12], "O15": [3.82, 10.63, 2.51], "O16": [2.59, 2.54, 5.61], "O17": [5.66, 2.87, 5.94], "O19": [7.84, 6.97, 8.81], "O20": [11.19, 9.79, 8.65], "O21": [11.97, 7.85, 6.16], "O22": [7.5, 2.91, 1.13], "O23": [10.81, 5.36, 0.27], "O24": [3.82, 7.23, 2.95], "O26": [10.19, 2.77, 0.67], "O27": [8.34, 4.24, 6.46], "O28": [8.61, 1.37, 6.04], "O29": [9.1, 7.46, 5.93], "O30": [1.72, 4.44, 8.81], "O31": [0.89, 1.38, 9.38], "O32": [0.66, 8.01, 3.17], "O33": [3.29, 8.78, 5.88], "O35": [6.95, 11.05, 1.87], "O36": [0.66, 1.0, 3.82], "O37": [7.51, 4.14, 9.62], "O39": [4.78, 5.25, 8.06], "O40": [9.95, 3.36, 3.85], "O41": [9.84, 11.98, 3.44], "O42": [10.7, 6.97, 8.88], "O43": [4.99, 8.93, 8.48], "O44": [6.03, 11.99, 7.85], "O45": [9.32, 1.03, 8.74], "O46": [9.41, 10.34, 6.29], "O47": [10.11, 11.91, 0.2], "O48": [10.1, 8.77, 0.49], "O49": [6.57, 7.67, 3.07], "O50": [7.69, 4.92, 3.66], "O51": [0.08, 1.51, 6.48], "O52": [4.52, 8.72, 11.46], "O53": [4.84, 2.9, 11.11], "O54": [10.18, 3.77, 9.39], "O55": [1.21, 11.18, 1.96], "O56": [2.21, 7.86, 8.63], "O57": [11.15, 4.64, 6.23], "O58": [4.23, 11.7, 10.69], "O59": [2.73, 5.88, 6.13], "O60": [8.02, 5.8, 0.59], "O61": [5.93, 6.73, 5.99], "O62": [8.18, 9.96, 9.19], "Y63": [10.92, 1.18, 1.97], "Y64": [9.39, 8.56, 7.96], "Y65": [5.4, 9.28, 1.94], "Y67": [7.23, 8.25, 5.07], "Y68": [8.17, 11.69, 7.65], "Y69": [7.58, 2.92, 4.72], "Y70": [4.8, 10.53, 6.76], "Y71": [9.88, 2.87, 7.43], "Y72": [10.57, 8.89, 4.81], "Y73": [9.17, 4.3, 1.93], "Y74": [9.5, 5.46, 4.97], "Y76": [3.6, 6.66, 0.81], "Y77": [10.46, 0.37, 5.26], "Y78": [5.61, 5.72, 3.68], "Y80": [6.93, 5.29, 7.72], "Y81": [0.57, 3.35, 10.59], "Y82": [11.9, 9.56, 1.45], "Y83": [3.01, 3.48, 1.77], "Y84": [3.82, 3.99, 6.53], "Y85": [2.71, 0.23, 0.92], "Y87": [4.1, 7.24, 7.33], "Y88": [8.38, 10.7, 11.32], "Y89": [3.67, 4.35, 9.75], "Y90": [0.78, 5.77, 7.39], "Y91": [8.54, 7.67, 1.82], "Y92": [6.36, 4.61, 11.54], "Y93": [2.07, 1.27, 7.5], "Y94": [0.49, 5.93, 1.79], "Y95": [6.32, 8.06, 10.08], "Y96": [3.4, 9.84, 9.88], "Y98": [5.16, 1.23, 9.5], "Y99": [0.69, 3.02, 4.63], "Y100": [2.32, 7.31, 4.5], "Y101": [4.5, 1.57, 4.47], "Y102": [9.32, 5.65, 10.08], "Y103": [8.77, 2.23, 10.6], "Y104": [2.27, 11.1, 4.01], "N105": [5.25, 3.74, 4.77]}}, {"charge": "0", "unpaired_electrons": 1, "carriers": "on or beside the defect", "formation_energy_in_hse06_ev": 5.31, "formation_energy_in_r2scan_ev": 5.25, "bonds_of_the_added_N": "Y at 2.37, Y at 2.37, Y at 2.38, Y at 2.42 Å", "atoms_with_most_spin": [{"atom": "N105", "spin": 0.82}], "unpaired_electrons_tried_in_either_method": [1], "starts": {"HSE06": 1, "r²SCAN": 22}, "largest_force_ev_per_angstrom": 0.034, "relaxed_positions_of_atoms_that_moved_over_0.15_angstrom": {"O1": [6.48, 1.28, 3.62], "O2": [5.08, 6.18, 10.44], "O3": [4.89, 5.05, 1.63], "O4": [3.83, 2.54, 8.4], "O5": [1.41, 2.28, 1.26], "O6": [9.89, 6.3, 2.92], "O8": [3.87, 11.76, 5.21], "O9": [6.64, 10.18, 5.48], "O10": [2.79, 10.95, 7.92], "O11": [0.71, 10.17, 5.09], "O12": [2.43, 4.95, 11.6], "O13": [3.94, 1.53, 2.23], "O14": [1.55, 4.97, 3.25], "O15": [3.63, 10.6, 2.2], "O16": [2.38, 2.44, 5.98], "O17": [5.71, 3.04, 5.77], "O19": [7.83, 6.9, 8.72], "O20": [11.21, 9.77, 8.61], "O21": [11.93, 7.77, 6.13], "O22": [7.43, 2.91, 1.09], "O23": [10.74, 5.35, 0.27], "O24": [3.81, 7.28, 2.87], "O26": [10.13, 2.76, 0.75], "O27": [8.43, 4.16, 6.47], "O28": [8.68, 1.3, 6.08], "O29": [9.09, 7.37, 5.87], "O30": [1.63, 4.34, 8.89], "O31": [1.15, 1.27, 9.93], "O32": [0.63, 8.02, 3.09], "O33": [3.3, 8.69, 5.83], "O35": [6.91, 11.01, 1.9], "O36": [0.69, 1.05, 4.08], "O37": [7.51, 4.09, 9.53], "O38": [7.11, 8.76, 0.39], "O39": [4.76, 5.21, 8.01], "O40": [10.19, 3.42, 3.7], "O41": [9.81, 12.09, 3.59], "O42": [10.7, 6.93, 8.88], "O43": [4.99, 8.92, 8.41], "O44": [6.02, 11.96, 7.84], "O45": [9.11, 1.0, 8.79], "O46": [9.51, 10.27, 6.29], "O47": [10.03, 11.88, 0.07], "O48": [10.11, 8.79, 0.51], "O49": [6.55, 7.66, 3.02], "O50": [7.61, 4.73, 3.73], "O51": [-0.03, 0.9, 7.22], "O52": [4.53, 8.73, 11.35], "O53": [4.8, 2.92, 11.12], "O54": [10.21, 3.65, 9.46], "O55": [1.08, 11.36, 1.96], "O56": [2.2, 7.84, 8.6], "O57": [11.21, 4.48, 6.22], "O58": [4.19, 11.77, 10.59], "O59": [2.66, 5.82, 6.21], "O60": [8.0, 5.81, 0.52], "O61": [5.89, 6.61, 5.88], "O62": [8.16, 9.87, 9.13], "Y63": [10.91, 1.42, 2.26], "Y64": [9.41, 8.5, 7.89], "Y65": [5.32, 9.3, 1.86], "Y67": [7.22, 8.17, 5.02], "Y68": [8.13, 11.58, 7.6], "Y69": [7.6, 2.77, 4.84], "Y70": [4.8, 10.53, 6.69], "Y71": [9.86, 2.74, 7.53], "Y72": [10.57, 8.82, 4.74], "Y73": [9.09, 4.32, 1.91], "Y74": [9.54, 5.35, 4.95], "Y75": [1.45, 9.32, 7.0], "Y76": [3.58, 6.7, 0.71], "Y77": [10.56, 0.25, 5.42], "Y78": [5.52, 5.71, 3.59], "Y80": [6.9, 5.2, 7.63], "Y81": [0.56, 3.39, 10.79], "Y82": [11.92, 9.68, 1.39], "Y83": [3.17, 3.6, 1.87], "Y84": [3.84, 3.93, 6.47], "Y85": [2.48, 0.4, 0.69], "Y86": [11.39, 11.84, 9.67], "Y87": [4.08, 7.21, 7.29], "Y89": [3.63, 4.35, 9.73], "Y90": [0.78, 5.69, 7.41], "Y91": [8.49, 7.71, 1.77], "Y92": [6.36, 4.61, 11.42], "Y93": [2.07, 1.29, 7.83], "Y94": [0.4, 6.06, 1.75], "Y95": [6.33, 8.05, 9.98], "Y96": [3.41, 9.88, 9.83], "Y97": [5.99, 1.26, 1.39], "Y98": [5.23, 1.25, 9.48], "Y99": [0.92, 3.2, 4.55], "Y100": [2.27, 7.09, 4.4], "Y101": [4.45, 1.7, 4.4], "Y102": [9.31, 5.59, 10.02], "Y103": [8.76, 2.14, 10.68], "Y104": [2.31, 11.11, 3.89], "N105": [3.89, 3.99, 4.09]}}, {"charge": "−1", "unpaired_electrons": 0, "lowest_of_the_charges_tried_at_fermi_levels": "above 2.82 eV", "formation_energy_in_hse06_ev": 7.9, "formation_energy_in_r2scan_ev": 7.08, "correction_included_in_hse06_ev": 0.15, "bonds_of_the_added_N": "Y at 2.26, Y at 2.30, Y at 2.44, Y at 2.51, Y at 2.52 Å", "other_minima": [{"uncorrected_energy_over_this_in_hse06_ev": 0.17, "unpaired_electrons": 0}], "unpaired_electrons_tried_in_either_method": [0], "starts": {"HSE06": 2, "r²SCAN": 11}, "largest_force_ev_per_angstrom": 0.021, "relaxed_positions_of_atoms_that_moved_over_0.15_angstrom": {"O1": [6.59, 1.31, 3.61], "O2": [5.01, 6.13, 10.45], "O3": [4.91, 4.97, 1.59], "O4": [3.88, 2.55, 8.45], "O5": [1.42, 2.25, 1.3], "O6": [9.73, 6.3, 2.82], "O8": [3.99, 11.71, 5.12], "O9": [6.67, 10.06, 5.47], "O10": [2.84, 10.92, 7.92], "O11": [0.77, 10.2, 5.11], "O12": [2.39, 4.91, 11.7], "O13": [4.01, 1.33, 2.2], "O14": [0.74, 5.28, 3.79], "O15": [3.51, 10.45, 2.13], "O16": [2.54, 2.3, 6.09], "O17": [5.85, 3.21, 5.82], "O19": [7.82, 6.87, 8.64], "O20": [11.22, 9.78, 8.62], "O21": [11.85, 7.79, 6.19], "O22": [7.44, 2.89, 1.0], "O23": [10.72, 5.39, 0.27], "O24": [3.56, 6.96, 2.93], "O25": [1.4, 10.15, 10.7], "O26": [10.13, 2.78, 0.77], "O27": [8.61, 4.25, 6.38], "O28": [8.76, 1.35, 6.08], "O29": [9.11, 7.37, 5.79], "O30": [1.64, 4.35, 8.98], "O31": [1.21, 1.26, 10.01], "O32": [0.52, 8.1, 3.08], "O33": [3.28, 8.66, 5.88], "O35": [6.92, 10.99, 1.92], "O36": [0.73, 1.12, 4.12], "O37": [7.52, 4.06, 9.46], "O38": [7.09, 8.79, 0.3], "O39": [4.79, 5.18, 8.02], "O40": [9.93, 3.38, 3.7], "O41": [9.88, 11.98, 3.61], "O42": [10.69, 6.93, 8.88], "O43": [5.02, 8.87, 8.42], "O44": [6.05, 11.96, 7.8], "O45": [9.15, 1.0, 8.78], "O46": [9.54, 10.32, 6.27], "O47": [10.06, 11.88, 0.04], "O48": [10.07, 8.82, 0.48], "O49": [6.38, 7.67, 2.93], "O50": [7.42, 4.71, 3.56], "O51": [0.05, 0.85, 7.29], "O52": [4.53, 8.65, 11.35], "O53": [4.79, 2.88, 11.14], "O54": [10.25, 3.64, 9.47], "O55": [1.04, 11.41, 1.98], "O56": [2.21, 7.84, 8.64], "O57": [11.37, 4.33, 6.35], "O58": [4.21, 11.72, 10.56], "O59": [2.65, 5.77, 6.27], "O60": [7.93, 5.86, 0.4], "O61": [5.83, 6.54, 5.85], "O62": [8.24, 9.89, 9.06], "Y63": [10.91, 1.48, 2.33], "Y64": [9.42, 8.47, 7.83], "Y65": [5.35, 9.36, 1.78], "Y67": [7.19, 8.04, 4.92], "Y68": [8.19, 11.62, 7.59], "Y69": [7.75, 2.88, 4.76], "Y70": [4.84, 10.49, 6.67], "Y71": [9.96, 2.78, 7.5], "Y72": [10.52, 8.91, 4.74], "Y73": [8.97, 4.34, 1.9], "Y74": [9.95, 5.37, 4.88], "Y75": [1.46, 9.32, 7.02], "Y76": [3.52, 6.64, 0.76], "Y77": [10.63, 0.29, 5.44], "Y78": [5.32, 5.54, 3.61], "Y80": [6.94, 5.12, 7.48], "Y81": [0.56, 3.43, 10.87], "Y82": [11.88, 9.73, 1.4], "Y83": [3.33, 3.4, 1.75], "Y84": [3.92, 3.9, 6.47], "Y85": [2.4, 0.33, 0.6], "Y86": [11.41, 11.85, 9.65], "Y87": [4.1, 7.17, 7.29], "Y89": [3.64, 4.35, 9.73], "Y90": [0.81, 5.66, 7.48], "Y91": [8.4, 7.71, 1.72], "Y92": [6.35, 4.58, 11.36], "Y93": [2.14, 1.24, 7.92], "Y94": [0.29, 6.12, 1.81], "Y95": [6.31, 7.93, 9.98], "Y96": [3.43, 9.8, 9.83], "Y98": [5.26, 1.21, 9.48], "Y99": [1.29, 3.23, 4.6], "Y100": [2.08, 7.03, 4.48], "Y101": [4.54, 1.73, 4.4], "Y102": [9.29, 5.58, 9.97], "Y103": [8.8, 2.13, 10.66], "Y104": [2.35, 11.14, 3.85], "N105": [3.58, 3.77, 3.97]}}]}